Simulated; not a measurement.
{"formula": "LaPd2In2", "space_group": "I4/mmm", "property": "plasma frequency and Fermi velocity", "method": {"name": "r²SCAN", "program": "The DFT code and BoltzTraP2 26.3.1", "known_error": "In our tests on 28 metals, its plasma frequencies missed the measured ones by 13% in the median and were mostly too high, most of all in the magnets Fe and FeSn, at 1.7 and 2.6 times the measured."}, "notes": ["BoltzTraP2 interpolated the bands from 444 irreducible k-points. The sums over the Fermi surface are at 300 K, without spin–orbit coupling. The plasma frequency is Drude's, unscreened. All electrons are taken to have one mean free path λ, which isn't calculated. Correlations that make electrons heavier are left out."], "structure": {"cell": {"a": 4.388, "c": 11.821}, "sites": [["La", "2a", 0, 0, 0], ["Pd", "4e", 0, 0, 0.3877], ["In", "4d", 0, 0.5, 0.25]], "relaxed_in": "r²SCAN", "starting_structure": "a calculated one from the Alexandria database"}, "values": {"plasma_frequency_eV": 5.38, "rms_fermi_velocity_1e5_m_per_s": 6.06, "resistivity_times_mean_free_path_1e-16_ohm_m2": 10.8, "lowest_plasma_frequency_eV": 3.72, "highest_plasma_frequency_eV": 6.05, "resistivity_times_mean_free_path_along_best_axis_1e-16_ohm_m2": 8.53, "resistivity_times_mean_free_path_along_worst_axis_1e-16_ohm_m2": 22.7}, "ground_state": {"method": "r²SCAN", "program": "dft", "energy_above_hull_meV_per_atom": 76, "magnetic_order": "none"}, "notes_on_the_results": {"notes": ["The plasma frequency is 6.05 eV in the ab plane and 3.72 along c, with a root mean square of 5.38. On their own k-mesh, these sums have 0.69 states per eV and atom at the Fermi level.", "The resistivity times λ is 8.53 × 10⁻¹⁶ Ω m² in the ab plane and 22.7 along c, with a harmonic mean of 10.8.", "The remaining notes are on the crystal's structure and ground state.", "Another structure of this formula, one from Alexandria in space group P2_1/m, lies 47 meV per atom below the crystal."]}, "run_times": {"this_property": ["r²SCAN single point with band energies, 4 runs (5 atoms, 400 k-points): from 20 s (bands at 87 k-points) to 45 s (bands at 320 k-points) on 4 vCPUs (Intel Xeon), summing to 2.1 min.", "r²SCAN single point with band energies (5 atoms, 400 k-points, bands at 444 k-points): 14 s on 16 vCPUs (Intel Xeon).", "BoltzTraP2, band interpolation and Boltzmann transport, 3 runs (5 atoms, 5 bands): from 8 s (444 irreducible k-points) to 10 s (180 irreducible k-points) on 4 vCPUs (AMD EPYC), summing to 28 s.", "Together these used 14 vCPU-minutes."]}}